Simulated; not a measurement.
{"material": "amorphous SiO₂/largely crystalline HfO₂ with an oxide layer of 75% Sr and 25% Ti", "family": "dipole layers between amorphous silica and largely crystalline hafnia", "design": {"dopant": "Ti", "codopant": "Sr", "share": 75}, "added_cations_1e14_per_cm2": {"Sr": 5.44, "Ti": 1.81}, "method": "Learned potentials made this structure. NEP89 quenched the two films, and PET-MAD relaxed them, and then, with every mass set to 25 u, melted the middle of the stack at 5000 K, held it at 3200 K for 4.5 ps, cooled it to 1400 K in 9 ps and then to 100 K, and relaxed it. r²SCAN at 500 eV (PAW, Γ point, dipole correction) then relaxed it for up to 12 steps, towards 0.12 eV/Å. Atoms tagged 0 stayed where the potentials put them, and those tagged 2 moved as one body. The undoped stacks' and crystalline oxides' values were calculated beforehand in the DFT code, with the same PAW files. A threshold shift is the vacuum step of a blank, which is the same stack with a layer of HfO₂, less this stack's.", "check_against_measurements": "This method missed its check: for six elements, differences between mean shifts were 0.32 V off, where 0.25 was allowed and predicting no change gives 0.44. That supports a large change's direction, and not its size. The other quantities are unchecked. Measured with Sr alone, in other stacks: the most negative of five caps of unknown dose (Kirsch et al., Applied Physics Letters, 2008), whose shifts were 0.25 to 0.6 V in size (Sivasubramani et al., VLSI Symposium 2007). Measured with Ti alone, in other stacks: about +0.25 V for 1 nm of its oxide (Maeng et al., Applied Physics Letters 96, 082905, 2010).", "limits": "There is no silicon channel, gate metal or fixed charge, and the layer was put at the interface by hand. The potentials have no explicit long-range electrostatics. PET-MAD's energies favour large dipoles more than r²SCAN's do, so it probably exaggerates differences between layers. The slab's free faces can set its gap. The melt's height is fixed by an assumed volume for each oxide, which the added thickness mostly repeats.", "note": "This is one small glass. Its step scatters from glass to glass by 0.6 to 1.2 V, depending on the layer, so only the mean of many is a prediction. A state's shares are as the DFT code divides it among the atoms, and another division would give other shares.", "zero_of_the_shifts": "The blank only adds HfO₂ to HfO₂, which should shift nothing, yet its vacuum step lies 0.26 ± 0.05 V from that of the stack with no layer, for an unknown cause. So the zero of these shifts is unsure by about that much, and those from the blank were mostly more negative than the measured ones.", "threshold_shift_of_all_cells_V": {"mean": -0.927, "standard_error": 0.08, "cells": 128, "mean_from_the_stack_with_no_layer": -0.662}, "r2SCAN": {"vacuum_step_hafnia_less_silica_eV": -1.211, "slab_gap_eV": 3.165, "highest_filled_state_shares": {"Si": 0.04, "O": 0.95, "Hf": 0.0, "Sr": 0.01, "Ti": 0.0}, "lowest_empty_state_shares": {"Si": 0.0, "O": 0.22, "Hf": 0.05, "Sr": 0.01, "Ti": 0.72}, "threshold_shift_V": -0.394, "largest_force_left_eV_per_angstrom": 0.057, "dopants": {"Sr": {"effective_coordination_number": 5.26, "oxygen_bond_angstrom": 2.563, "share_of_its_oxygens_on_Si": 0.6, "share_of_its_oxygens_on_Hf": 0.37}, "Ti": {"effective_coordination_number": 3.55, "oxygen_bond_angstrom": 1.81, "share_of_its_oxygens_on_Si": 0.29, "share_of_its_oxygens_on_Hf": 0.43}}, "Si_O_Si_bridges": 42, "oxygens_on_one_Si": 12, "O_O_bonds": 0}, "structure_from_the_learned_potentials": {"cell_angstrom": [10.5, 10.5, 29.0], "elements": "Si Si O O Si O O Si O Si Si Si O O O O Si Si O O O O Si O O O O O Si O Si O O O O O Si O Si O Si O O O O O O O O O Si O Si Si Si Si O Si O O O O O Si Si O O O O O O Si O Hf O Hf O O O O O O O O O Hf O Hf Hf O O O O O O Hf Hf O Hf Hf O O O O O O Hf Hf O Hf Hf Hf O O Hf O Hf O O Hf O Hf O O Hf Hf O Hf O O O O O O Hf O O O O Hf O Hf O O O Sr Sr Sr O Sr O Sr O Sr Ti O Ti O O O O O", "tags": "011000010001101000101101010110100101011010111000000101110001111011010101222121111121211212211212111121122221112122212222222212112221112211221111111111111111111111", "positions_angstrom": [[4.136, 7.156, 6.389], [8.868, 1.846, 15.274], [7.902, 3.398, 11.422], [8.192, 3.64, 8.707], [0.783, 10.255, 6.041], [3.46, 0.611, 9.073], [5.888, 6.121, 8.608], [4.758, 3.293, 12.928], [10.328, 5.417, 7.986], [1.398, 2.364, 6.534], [1.23, 7.497, 5.96], [3.909, 7.89, 12.008], [4.918, 1.525, 12.848], [1.045, 3.868, 6.11], [2.833, 2.773, 10.12], [9.166, 0.664, 8.906], [3.33, 0.616, 7.466], [4.938, 7.411, 9.004], [3.453, 3.452, 13.845], [4.761, 0.127, 6.926], [6.099, 3.314, 16.311], [7.757, 8.454, 16.676], [5.347, 4.935, 7.585], [4.552, 9.444, 12.181], [4.253, 4.158, 8.495], [5.982, 4.135, 13.601], [7.31, 9.97, 7.142], [1.171, 6.452, 10.064], [8.824, 7.226, 10.633], [4.71, 5.647, 6.27], [8.754, 3.996, 10.171], [0.608, 2.029, 7.915], [0.932, 1.259, 5.405], [0.937, 0.801, 10.136], [3.703, 7.352, 7.948], [4.667, 3.901, 11.398], [5.804, 9.42, 7.21], [5.529, 2.088, 9.744], [10.404, 4.739, 13.752], [8.168, 1.87, 6.76], [10.379, 1.696, 9.305], [9.794, 10.191, 6.637], [7.94, 2.342, 13.933], [2.475, 0.09, 19.447], [2.225, 7.905, 12.017], [0.265, 6.257, 5.517], [1.03, 7.616, 7.589], [5.348, 8.243, 6.142], [2.071, 10.156, 7.059], [5.714, 8.797, 8.714], [7.937, 3.423, 7.134], [10.11, 3.065, 10.116], [8.584, 0.428, 7.384], [2.513, 1.219, 10.255], [4.433, 3.228, 9.898], [1.002, 6.863, 11.636], [6.418, 3.913, 6.957], [10.377, 4.962, 6.424], [2.784, 7.264, 5.532], [4.398, 7.413, 10.526], [10.075, 7.69, 11.686], [8.902, 5.57, 10.534], [10.134, 3.324, 12.902], [0.256, 6.779, 8.754], [3.839, 0.278, 12.85], [7.502, 7.898, 11.129], [2.973, 2.084, 6.836], [9.456, 7.657, 9.185], [0.846, 8.879, 5.19], [8.912, 5.361, 14.02], [8.918, 4.305, 6.179], [8.761, 2.506, 12.507], [3.693, 0.284, 23.746], [10.313, 7.282, 22.283], [6.179, 2.033, 21.983], [8.798, 5.716, 19.627], [6.176, 5.532, 21.99], [2.434, 7.553, 19.355], [0.915, 4.491, 14.978], [9.823, 3.843, 20.094], [4.745, 3.882, 20.082], [2.689, 0.644, 11.761], [0.928, 9.03, 21.99], [2.083, 7.64, 16.343], [0.925, 5.533, 21.996], [1.029, 7.141, 18.051], [0.183, 8.964, 14.924], [2.4, 2.033, 23.375], [3.435, 2.017, 19.626], [8.941, 3.781, 23.751], [8.902, 2.038, 21.787], [5.123, 8.672, 17.994], [4.801, 7.212, 20.231], [3.655, 2.039, 21.791], [8.169, 9.161, 13.967], [10.312, 3.782, 22.28], [0.807, 3.82, 18.598], [10.425, 9.024, 18.097], [7.295, 4.314, 15.129], [8.718, 1.83, 19.707], [6.178, 9.031, 21.987], [4.405, 7.036, 13.245], [10.236, 0.242, 20.171], [3.653, 9.03, 21.794], [3.691, 3.782, 23.749], [8.899, 5.531, 21.794], [2.399, 5.531, 23.379], [3.97, 9.002, 19.634], [4.788, 5.669, 18.008], [9.007, 9.005, 19.644], [2.398, 9.031, 23.378], [0.87, 0.44, 18.361], [8.941, 0.285, 23.741], [8.94, 7.282, 23.753], [7.648, 9.031, 23.375], [10.132, 5.604, 18.122], [10.316, 0.283, 22.274], [6.5, 3.781, 23.8], [3.65, 5.531, 21.793], [7.65, 2.033, 23.371], [3.69, 7.281, 23.748], [5.066, 0.283, 22.276], [6.502, 0.284, 23.8], [1.25, 3.781, 23.806], [3.523, 5.598, 19.611], [7.648, 5.531, 23.378], [8.092, 0.631, 16.063], [5.812, 3.816, 18.177], [1.253, 0.283, 23.801], [1.25, 7.284, 23.81], [6.5, 7.283, 23.803], [4.567, 2.172, 18.081], [2.186, 3.796, 20.023], [4.856, 0.296, 20.148], [5.062, 3.782, 22.275], [8.902, 9.028, 21.792], [7.841, 0.049, 19.266], [10.053, 2.025, 18.234], [0.928, 2.034, 21.987], [5.062, 7.28, 22.277], [8.861, 3.262, 16.026], [6.444, 7.082, 17.611], [7.706, 7.521, 19.284], [2.108, 5.348, 18.022], [7.157, 2.667, 19.05], [6.688, 0.328, 10.79], [6.947, 7.098, 13.425], [6.169, 0.431, 17.599], [6.586, 6.127, 15.788], [3.157, 5.618, 14.913], [0.879, 5.69, 12.723], [1.879, 2.236, 15.248], [1.77, 10.483, 16.604], [10.451, 10.059, 12.65], [1.87, 9.21, 15.417], [8.869, 1.053, 11.846], [8.792, 9.415, 15.537], [10.218, 1.143, 14.753], [3.001, 10.323, 14.178], [7.325, 5.269, 18.365], [1.96, 2.24, 18.006], [10.168, 7.245, 20.129]]}, "structure_after_r2SCAN": {"cell_angstrom": [10.5, 10.5, 29.0], "elements": "Si Si O O Si O O Si O Si Si Si O O O O Si Si O O O O Si O O O O O Si O Si O O O O O Si O Si O Si O O O O O O O O O Si O Si Si Si Si O Si O O O O O Si Si O O O O O O Si O Hf O Hf O O O O O O O O O Hf O Hf Hf O O O O O O Hf Hf O Hf Hf O O O O O O Hf Hf O Hf Hf Hf O O Hf O Hf O O Hf O Hf O O Hf Hf O Hf O O O O O O Hf O O O O Hf O Hf O O O Sr Sr Sr O Sr O Sr O Sr Ti O Ti O O O O O", "tags": "011000010001101000101101010110100101011010111000000101110001111011010101222121111121211212211212111121122221112122212222222212112221112211221111111111111111111111", "positions_angstrom": [[4.136, 7.156, 6.389], [9.202, 1.724, 15.104], [8.034, 3.348, 11.4], [8.192, 3.64, 8.707], [0.783, 10.255, 6.041], [3.46, 0.611, 9.073], [5.888, 6.121, 8.608], [5.004, 3.255, 12.841], [10.328, 5.417, 7.986], [1.398, 2.364, 6.534], [1.23, 7.497, 5.96], [3.996, 7.89, 11.983], [5.141, 1.484, 12.692], [1.045, 3.868, 6.11], [2.903, 2.797, 10.155], [9.166, 0.664, 8.906], [3.33, 0.616, 7.466], [4.938, 7.411, 9.004], [3.748, 3.386, 13.817], [4.761, 0.127, 6.926], [6.53, 3.114, 16.158], [8.102, 8.275, 16.437], [5.347, 4.935, 7.585], [4.686, 9.431, 12.008], [4.253, 4.158, 8.495], [6.259, 4.065, 13.484], [7.31, 9.97, 7.142], [1.234, 6.467, 10.015], [8.883, 7.222, 10.65], [4.71, 5.647, 6.27], [8.814, 4.008, 10.14], [0.608, 2.029, 7.915], [0.932, 1.259, 5.405], [0.987, 0.825, 10.14], [3.703, 7.352, 7.948], [4.831, 3.899, 11.34], [5.804, 9.42, 7.21], [5.574, 2.064, 9.665], [10.678, 4.679, 13.667], [8.168, 1.87, 6.76], [10.394, 1.691, 9.315], [9.794, 10.191, 6.637], [8.196, 2.208, 13.815], [2.917, -0.09, 19.194], [2.31, 7.939, 11.972], [0.265, 6.257, 5.517], [1.03, 7.616, 7.589], [5.348, 8.243, 6.142], [2.071, 10.156, 7.059], [5.714, 8.797, 8.714], [7.937, 3.423, 7.134], [10.188, 3.115, 10.047], [8.584, 0.428, 7.384], [2.56, 1.25, 10.255], [4.502, 3.219, 9.868], [1.108, 6.857, 11.59], [6.418, 3.913, 6.957], [10.377, 4.962, 6.424], [2.784, 7.264, 5.532], [4.432, 7.328, 10.524], [10.163, 7.65, 11.675], [8.947, 5.572, 10.525], [10.357, 3.288, 12.789], [0.256, 6.779, 8.754], [4.036, 0.264, 12.719], [7.564, 7.899, 11.139], [2.973, 2.084, 6.836], [9.477, 7.672, 9.194], [0.846, 8.879, 5.19], [9.195, 5.306, 13.958], [8.918, 4.305, 6.179], [8.999, 2.454, 12.393], [4.153, 0.129, 23.525], [10.773, 7.127, 22.061], [6.639, 1.877, 21.761], [9.223, 5.562, 19.412], [6.636, 5.376, 21.768], [2.865, 7.382, 19.182], [1.224, 4.42, 14.862], [10.272, 3.69, 19.876], [5.18, 3.73, 19.876], [2.792, 0.658, 11.747], [1.388, 8.875, 21.769], [2.419, 7.552, 16.194], [1.385, 5.378, 21.775], [1.411, 7.005, 17.914], [0.484, 8.812, 14.696], [2.86, 1.878, 23.153], [3.862, 1.854, 19.416], [9.401, 3.626, 23.53], [9.362, 1.882, 21.566], [5.499, 8.534, 17.764], [5.27, 7.05, 19.991], [4.115, 1.884, 21.569], [8.431, 9.151, 13.798], [10.772, 3.627, 22.058], [1.239, 3.675, 18.379], [10.83, 8.872, 17.9], [7.634, 4.196, 14.965], [9.164, 1.689, 19.49], [6.638, 8.876, 21.766], [4.498, 7.107, 13.268], [10.684, 0.096, 19.958], [4.113, 8.875, 21.573], [4.151, 3.626, 23.528], [9.359, 5.376, 21.573], [2.859, 5.376, 23.158], [4.392, 8.846, 19.428], [5.165, 5.495, 17.785], [9.435, 8.862, 19.442], [2.858, 8.875, 23.156], [1.288, 0.292, 18.156], [9.401, 0.129, 23.52], [9.4, 7.127, 23.531], [8.108, 8.875, 23.154], [10.534, 5.456, 17.911], [10.776, 0.127, 22.053], [6.96, 3.626, 23.579], [4.11, 5.376, 21.571], [8.11, 1.878, 23.15], [4.15, 7.126, 23.526], [5.526, 0.127, 22.055], [6.962, 0.129, 23.579], [1.71, 3.625, 23.585], [3.939, 5.451, 19.4], [8.108, 5.375, 23.156], [8.503, 0.498, 15.935], [6.237, 3.664, 18.004], [1.713, 0.128, 23.579], [1.71, 7.129, 23.589], [6.96, 7.127, 23.582], [4.992, 2.019, 17.894], [2.619, 3.662, 19.799], [5.297, 0.134, 19.925], [5.522, 3.626, 22.054], [9.362, 8.873, 21.571], [8.292, -0.091, 19.058], [10.475, 1.873, 17.998], [1.388, 1.879, 21.766], [5.522, 7.125, 22.055], [9.247, 3.146, 15.832], [6.806, 6.938, 17.461], [8.155, 7.381, 19.065], [2.518, 5.217, 17.79], [7.596, 2.529, 18.879], [6.842, 0.352, 10.731], [7.086, 7.128, 13.434], [6.584, 0.294, 17.436], [6.853, 5.974, 15.651], [3.547, 5.502, 15.041], [1.071, 5.645, 12.617], [2.133, 2.127, 15.065], [2.025, 10.372, 16.348], [10.695, 10.03, 12.466], [2.164, 9.064, 15.2], [9.108, 1.039, 11.658], [9.135, 9.286, 15.346], [10.519, 1.038, 14.484], [3.292, 10.274, 14.069], [7.713, 5.133, 18.2], [2.391, 2.08, 17.818], [10.619, 7.091, 19.902]]}, "run_times": ["melt and quench of 2 cells with the learned potential PET-MAD, 64 runs (162 atoms): 2,042 to 5,028 s each on 4 vCPUs (AMD EPYC, Intel Xeon).", "r²SCAN relaxation, 128 runs (162 atoms): 118 to 1,230 s each on 16 vCPUs (AMD EPYC, Intel Xeon).", "HSE06 single point, 4 runs (162 atoms): 370 to 527 s each on 16 vCPUs (AMD EPYC)."]}